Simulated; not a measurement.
{"series": "Ir(acac)* → Ir(CH3C(O)CHC(CH2)O)* + H* (acac is acetylacetonate, C5H7O2), on the clean faces of conductors", "what_changes": "the face", "about": "These values are gathered from the members' own records, and the series may have further members that aren't given here. A pair of members is compared in the methods that have both. The methods disagree on it if two put it in opposite orders, each by more than any stated margin, and it's otherwise too close to tell if one is within that margin. Signs are counted likewise. A percentage is null where the mean size is within the margin. Agreement between methods doesn't show that they're right.", "quantities": [{"quantity": "the reaction's energy, in eV", "methods_and_checks": ["Plane-wave PAW DFT. rev-vdW-DF2 made the structures and vibrations, from starts that learned potentials proposed, and r²SCAN+rVV10, optB88-vdW and RPBE are single points on those structures. optB88-vdW is close kin to rev-vdW-DF2, so their agreement shows little, and RPBE has no dispersion, so it binds large fragments too weakly. A star marks what is adsorbed. Each fragment is alone in its cell on a clean face, where a film that grows is crowded and rough. Energies are electronic, with no zero-point energy unless they say so. Against 9 binding energies of H, O and small molecules on Ru, Rh and Ir, derived from measurements, the mean absolute error was 0.33 eV (29% of the mean size) in rev-vdW-DF2, 0.49 (43%) in r²SCAN+rVV10, 0.33 (29%) in optB88-vdW and 0.29 (25%) in RPBE. In rev-vdW-DF2, all of them were too strong. RPBE's error is mostly that of NH₃ and two alkanes, which it binds too weakly or not at all. In rev-vdW-DF2, 7 differences between them of over 0.2 eV (0.61 on average) were 25% off, and 100% had the right sign. So rev-vdW-DF2 missed our pass mark (0.2 eV and 25%, with differences under 50% off and 85% right in sign). Trends between faces are barely tested. No measured case had a halogen, a precursor or a large ligand, or was on Mo or a compound. In all 26 whole reactions that were checked against tabulated enthalpies (of metal halides, carbonyls and RuO₄), all four methods put the way from the gaseous precursor to the film too far uphill, by a mean 1.6 to 1.9 eV a molecule (47% to 57% of the mean size). Their spread doesn't show this error, and how it's shared among the steps is unknown."], "members": [{"member": "Ir(100)", "rev-vdW-DF2": -0.5, "r²SCAN+rVV10": -0.65, "optB88-vdW": -0.48, "RPBE": -0.4}, {"member": "IrAl(110)", "rev-vdW-DF2": -0.42, "r²SCAN+rVV10": -0.35, "optB88-vdW": -0.4, "RPBE": -0.23}, {"member": "IrSi(011)", "rev-vdW-DF2": -0.06, "r²SCAN+rVV10": -0.29, "optB88-vdW": 0.12, "RPBE": 0.12}], "agreement": {"margin": 0.05, "all methods but RPBE": {"on_each_member's_sign": {"agree": 2, "disagree": 1}, "on_each_pair's_order": {"agree": 3, "disagree": 0}}, "all methods": {"on_each_member's_sign": {"agree": 2, "disagree": 1}, "on_each_pair's_order": {"agree": 3, "disagree": 0}}, "r²SCAN+rVV10 against rev-vdW-DF2": {"on_each_member's_sign": {"agree": 3, "disagree": 0}, "on_each_pair's_order": {"agree": 3, "disagree": 0}, "mean_difference": -0.103, "mean_absolute_difference_as_percent_of_the_mean_size": 45.9, "mean_absolute_difference_in_changes_between_members_as_percent_of_their_mean_size": 68.2}, "optB88-vdW against rev-vdW-DF2": {"on_each_member's_sign": {"agree": 2, "disagree": 1}, "on_each_pair's_order": {"agree": 3, "disagree": 0}, "mean_difference": 0.0733, "mean_absolute_difference_as_percent_of_the_mean_size": 22.4, "mean_absolute_difference_in_changes_between_members_as_percent_of_their_mean_size": 36.4}, "RPBE against rev-vdW-DF2": {"on_each_member's_sign": {"agree": 2, "disagree": 1}, "on_each_pair's_order": {"agree": 3, "disagree": 0}, "mean_difference": 0.157, "mean_absolute_difference_as_percent_of_the_mean_size": 48.0, "mean_absolute_difference_in_changes_between_members_as_percent_of_their_mean_size": 20.5}}}, {"quantity": "the barrier, as the rise from the reactants to the highest of them, the top and the products, in eV", "methods_and_checks": ["Plane-wave PAW DFT. rev-vdW-DF2 made the structures and vibrations, from starts that learned potentials proposed, and r²SCAN+rVV10, optB88-vdW and RPBE are single points on those structures. optB88-vdW is close kin to rev-vdW-DF2, so their agreement shows little, and RPBE has no dispersion, so it binds large fragments too weakly. A star marks what is adsorbed. Each fragment is alone in its cell on a clean face, where a film that grows is crowded and rough. Energies are electronic, with no zero-point energy unless they say so. Against 15 barriers of small molecules on Ru, Rh, Ir and NiAl, derived from measurements (three are those of functionals that match molecular beams, one of them RPBE), the mean absolute error was 0.41 eV (46% of the mean size) in rev-vdW-DF2, 0.50 (55%) in r²SCAN+rVV10, 0.35 (39%) in optB88-vdW and 0.16 (18%) in RPBE. On average rev-vdW-DF2 put the 7 from the gas 0.56 eV (77%) too low, the 5 splittings on the surface 0.29 eV (31%) too low and the 3 recombinations 0.28 eV (22%) too high. In rev-vdW-DF2, 29 differences between them of over 0.2 eV (0.87 on average) were 58% off, and 86% had the right sign. So rev-vdW-DF2 missed our pass mark (0.2 eV and 25%, with differences under 50% off and 85% right in sign). RPBE met it. Trends between faces are barely tested. No measured case had a halogen, a precursor or a large ligand, or was on Mo or a silicide. In all 26 whole reactions that were checked against tabulated enthalpies (of metal halides, carbonyls and RuO₄), all four methods put the way from the gaseous precursor to the film too far uphill, by a mean 1.6 to 1.9 eV a molecule (47% to 57% of the mean size). Their spread doesn't show this error, and how it's shared among the steps is unknown."], "members": [{"member": "Ir(100)", "rev-vdW-DF2": 0.59, "r²SCAN+rVV10": 0.57, "optB88-vdW": 0.68, "RPBE": 0.7}, {"member": "IrAl(110)", "rev-vdW-DF2": 0.64, "r²SCAN+rVV10": 0.68, "optB88-vdW": 0.76, "RPBE": 0.59}, {"member": "IrSi(011)", "rev-vdW-DF2": 0.68, "r²SCAN+rVV10": 0.72, "optB88-vdW": 0.72, "RPBE": 0.89}], "agreement": {"margin": 0.05, "all methods but RPBE": {"on_each_member's_sign": {"agree": 3, "disagree": 0}, "on_each_pair's_order": {"agree": 0, "disagree": 0, "too_close_to_tell": 3}}, "all methods": {"on_each_member's_sign": {"agree": 3, "disagree": 0}, "on_each_pair's_order": {"agree": 0, "disagree": 1, "too_close_to_tell": 2}}, "r²SCAN+rVV10 against rev-vdW-DF2": {"on_each_member's_sign": {"agree": 3, "disagree": 0}, "on_each_pair's_order": {"agree": 1, "disagree": 0, "too_close_to_tell": 2}, "mean_difference": 0.02, "mean_absolute_difference_as_percent_of_the_mean_size": 5.2, "mean_absolute_difference_in_changes_between_members_as_percent_of_their_mean_size": 66.7}, "optB88-vdW against rev-vdW-DF2": {"on_each_member's_sign": {"agree": 3, "disagree": 0}, "on_each_pair's_order": {"agree": 0, "disagree": 0, "too_close_to_tell": 3}, "mean_difference": 0.0833, "mean_absolute_difference_as_percent_of_the_mean_size": 13.1, "mean_absolute_difference_in_changes_between_members_as_percent_of_their_mean_size": 88.9}, "RPBE against rev-vdW-DF2": {"on_each_member's_sign": {"agree": 3, "disagree": 0}, "on_each_pair's_order": {"agree": 1, "disagree": 0, "too_close_to_tell": 2}, "mean_difference": 0.09, "mean_absolute_difference_as_percent_of_the_mean_size": 19.4, "mean_absolute_difference_in_changes_between_members_as_percent_of_their_mean_size": 288.9}}}]}